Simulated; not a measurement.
{"material": "amorphous Si₅₀Al₂₉Zr₂₁ oxide", "nominal_atomic_percent": {"Al": 10.16, "O": 64.97, "Si": 17.51, "Zr": 7.36}, "how_its_cells_were_made": "The learned potential PET-MAD-S 1.6 cooled 6 melts of about 98 atoms (starting temperature 3900 to 4000 K) at 86 to 88 K/ps, with its pressure corrected to DFT's, to 45% of their starting temperature, and then to 300 K in a few ps. VASP, in r²SCAN+rVV10 without spin, then relaxed each glass's atoms and volume at 0 K. Springs kept the hot anions from pairing. So fast a quench leaves more disorder than a real glass has, and the composition may really crystallise or unmix.", "cell": "Number 4 of 6. One cell's values scatter about the glass's.", "atoms_in_the_cell": {"Al": 10, "O": 63, "Si": 17, "Zr": 7}, "structure": {"method": "A learned potential's quench, last relaxed in r²SCAN+rVV10 by our DFT code.", "cubic_cell_side_angstrom": 10.666, "positions_angstrom": {"Al": [[2.5, 2.98, 0.64], [8.75, 7.98, 8.24], [0.39, 4.2, 6.01], [3.19, 5.7, 5.25], [5.47, 2.44, 2.11], [8.34, 2.23, 3.23], [6.34, 2.11, 5.36], [10.32, 2.46, 0.03], [5.51, 4.51, 7.17], [2.85, 4.23, 2.97]], "O": [[1.08, 7.0, 1.38], [3.67, 7.61, 1.76], [2.63, 1.56, 7.6], [8.26, 4.05, 3.59], [5.24, 1.19, 0.74], [9.81, 0.27, 6.89], [2.92, 0.43, 10.23], [7.79, 1.79, 7.38], [5.28, 6.58, 0.01], [9.06, 6.23, 8.29], [9.99, 1.75, 3.27], [0.41, 4.57, 7.83], [5.36, 9.2, 0.2], [8.02, 1.54, 4.98], [8.86, 3.08, 0.9], [7.7, 8.46, 6.85], [0.98, 2.29, 1.38], [10.64, 5.11, 10.36], [2.33, 6.09, 3.53], [2.16, 4.5, 6.13], [7.24, 6.24, 5.69], [6.31, 3.84, 1.46], [3.67, 2.89, 2.04], [7.88, 0.54, 9.8], [3.09, 5.58, 8.6], [7.67, 8.72, 4.23], [7.67, 5.38, 10.58], [4.35, 3.27, 7.49], [8.51, 9.64, 1.0], [1.35, 9.68, 7.72], [9.53, 2.49, 9.09], [10.17, 2.7, 6.09], [7.14, 1.35, 2.28], [9.54, 9.16, 9.21], [5.87, 2.78, 3.82], [1.78, 0.71, 3.34], [2.13, 4.66, 1.2], [7.1, 7.67, 9.1], [4.78, 5.8, 6.19], [4.16, 4.68, 4.08], [3.2, 8.12, 9.93], [4.99, 0.97, 8.68], [0.74, 7.03, 8.82], [5.69, 9.42, 2.8], [10.1, 8.2, 6.7], [3.74, 2.88, 10.02], [5.06, 1.16, 6.07], [10.45, 4.84, 2.28], [5.24, 8.28, 5.14], [6.09, 5.58, 8.39], [1.83, 8.73, 3.17], [6.53, 3.74, 6.01], [2.72, 7.38, 5.91], [0.55, 9.85, 5.09], [3.14, 9.91, 5.13], [6.06, 6.71, 3.28], [1.31, 2.7, 9.71], [1.51, 3.32, 3.75], [4.32, 8.59, 7.38], [10.17, 5.33, 5.01], [10.47, 0.54, 10.46], [8.91, 6.65, 3.34], [7.0, 3.02, 9.67]], "Si": [[6.59, 6.29, 9.8], [4.27, 1.62, 7.36], [9.04, 1.61, 6.3], [7.49, 3.82, 0.38], [4.4, 7.93, 0.34], [0.69, 5.47, 1.11], [1.84, 10.0, 4.14], [10.47, 5.72, 8.82], [3.8, 8.63, 5.82], [9.13, 10.22, 10.31], [2.25, 7.35, 2.47], [9.48, 5.17, 3.52], [0.12, 9.66, 6.63], [8.03, 1.97, 8.98], [4.31, 1.33, 10.1], [6.2, 8.25, 3.75], [0.86, 2.03, 3.01]], "Zr": [[2.53, 7.47, 8.27], [6.64, 10.29, 1.3], [2.42, 3.82, 8.21], [8.77, 7.43, 5.2], [6.11, 7.37, 7.1], [1.41, 0.61, 9.06], [6.19, 4.91, 4.22]]}}, "density": {"method": "The volume that VASP's r²SCAN+rVV10 gave after the learned potential's quench.", "known_error": "It was 4% from the measured density (root mean square) in 45 oxide glasses and dense films.", "g_per_cm3": 3.28}, "thermal_conductivity": {"method": "Calculated by the harmonic theory of Allen and Feldman, in r²SCAN+rVV10 without spin, by our plane-wave PAW DFT code. That relaxed the cell's atoms again at its volume, to 0.003 eV/Å, and found its force constants by perturbation theory, at 500 eV and Γ. They were interpolated to 4×4×4 wavevectors, with the long-ranged forces of the Born charges. A mode's diffusivity sums its couplings to the others by the heat flux, and we gave that sum's delta function a Gaussian's standard deviation of 1.5 meV, which is four spacings of the lower half of the modes. The modes have Bose–Einstein statistics, and the structure is frozen at every temperature. Anharmonicity, the long free paths of sound waves, any electrons' heat and a film's interfaces are left out.", "known_error": "It usually reads low, and it failed its check on films. For about 55 bulk oxide glasses at room temperature, it gave a median 0.8 of the measured value, and 0.65 to 1.1 for eight in ten. About a quarter of those were measured as diffusivities, which we multiplied by our own heat capacities. For 19 oxide and nitride films the median was 0.8 too, but that range was 0.5 to 1.6, and it predicted the changes between one laboratory's films no better than assuming none. In–Zn and In–Ga–Zn oxides read 0.45 to 0.75, and no oxide of Hf or Zr could be checked. Other temperatures are nearly unchecked, and the cold values can be much lower still, as Si₃N₄'s was at 100 K.", "at_300_k_w_per_m_k": 0.852, "along_x_y_and_z_at_300_k_w_per_m_k": [0.855, 0.777, 0.924], "by_temperature_w_per_m_k": {"100 K": 0.386, "150 K": 0.559, "200 K": 0.687, "250 K": 0.782, "300 K": 0.852, "400 K": 0.947, "500 K": 1.0, "600 K": 1.04}}, "dielectric_response": {"method": "Perturbation theory in r²SCAN+rVV10 by our DFT code, on a shifted 2×2×2 mesh, with the ions' part from the harmonic modes at Γ. One soft mode can dominate that part in a cell.", "known_error": "These weren't themselves checked against measurements. In 356 oxide cells both constants were a median 2% above those of a method in VASP, whose static constant erred by about 25% against measured oxides. That one was 1.6 to 1.8 times too high for five of nine films with much La or Zr, and only 0.4 to 0.6 of the four highest measured constants, those of Nb₂O₅, SrTa₂O₆, LaLuO₃ and a bismuth borate.", "electronic_dielectric_constant": 2.85, "static_dielectric_constant": 8.31, "mean_born_charges_e": {"Al": 2.83, "O": -1.83, "Si": 3.31, "Zr": 4.41}}, "run_times": ["r²SCAN+rVV10 relaxation, perturbation theory with a field and Allen–Feldman sums in our DFT code (97 atoms): 400 s on 16 vCPUs (AMD EPYC)."]}